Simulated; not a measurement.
{"formula": "Sr2Ir2In", "space_group": "Immm", "property": "electric field gradients and quadrupole couplings", "method": {"name": "r²SCAN", "program": "dft", "known_error": "These runs use's own PAW data, which differ from the ground state's."}, "notes": ["The gradients are for atoms at rest. Vzz is the tensor's principal value of largest size. A coupling is the size of eQVzz/h, for the isotope's tabulated quadrupole moment Q (Stone, IAEA, INDC(NDS)-0833, 2021).", "Spin–orbit coupling is left out, which can move the gradients at and beside Ir and In. In our tests it moved some heavy elements' by next to nothing, and Bi's in Bi₂Se₃ by over half."], "caution": "Some of these results are doubtful; see the notes after them.", "values": {"sites": {"Sr": {"Vzz_1e21_V_per_m2": -8.19, "asymmetry": 0.48, "isotope": "87Sr", "quadrupole_coupling_size_MHz": 60.4, "highest_NQR_line_MHz": 9.88}, "Ir": {"Vzz_1e21_V_per_m2": -14.3, "asymmetry": 0.67, "Vzz_axis": "along b (towards a neighbouring Ir)", "isotope": "191Ir", "quadrupole_coupling_size_MHz": 282, "highest_NQR_line_MHz": 151}, "In": {"Vzz_1e21_V_per_m2": 22.6, "asymmetry": 0.38, "isotope": "115In", "quadrupole_coupling_size_MHz": 421, "highest_NQR_line_MHz": 69.3}}}, "structure": {"cell": {"a": 4.363, "b": 5.924, "c": 9.476}, "sites": [["Sr", "4i", 0, 0, 0.2968], ["Ir", "4g", 0, 0.2876, 0], ["In", "2b", 0, 0.5, 0.5]], "relaxed_in": "r²SCAN", "starting_structure": "a calculated one from the Alexandria database"}, "ground_state": {"method": "r²SCAN", "program": "dft", "energy_above_hull_meV_per_atom": 20, "magnetic_order": "none"}, "notes_on_the_results": {"notes": ["By Löwdin's projections in the DFT code, Ir's d orbitals hold 8.17 electrons, and dxy + dx²−y² − (dxz + dyz)/2 − dz² is +0.27, with z along the axis of Vzz. These counts move charge from anions to cations, so they compare only between sites with like neighbours, and to about 0.03 electron. A positive imbalance makes Vzz more positive, but uneven p orbitals, which aren't counted, often outweigh it.", "The gradient at Ir is less sure than the known error says.", "At Sr and In, a coarser mesh of k-points may change the gradient by up to a quarter, or by 0.04 × 10²¹ V/m² where it is small.", "The remaining notes are on the crystal's structure and ground state.", "Another structure of this formula, one from OQMD in space group C2/c, lies 10 meV per atom below the crystal.", "Spin–orbit coupling takes the ground state's density of states at the Fermi level from 0.37 to 0.49 per eV per atom."]}, "run_times": {"this_property": ["r²SCAN single point with electric field gradients (5 atoms, 3,645 k-points): 80 s on 4 vCPUs (Intel Xeon).", "r²SCAN single point with electric field gradients on a coarser k-mesh as a check (5 atoms, 1,944 k-points): 32 s on 4 vCPUs (Intel Xeon).", "r²SCAN single point (5 atoms, 800 k-points): 30 s on 4 vCPUs (Intel Xeon).", "Together these used 9.5 vCPU-minutes."]}}